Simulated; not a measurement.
{"formula": "NiCo2F6", "space_group": "P4_2/mnm", "property": "dielectric response", "method": {"name": "r²SCAN+U (U = 2.4 eV on Ni and 2.3 eV on Co) finite displacements for the vibrations and the Born charges, by forces and Berry phases, and HSE06 perturbation theory for the electronic permittivity, at 0 K, in its magnetic order", "program": "dft", "known_error": "In our tests of this method on magnetic insulators in which HSE06 gave a value, most of them with a U, the electronic permittivity was typically 5% from the measured one (12 crystals, whose mean errors reached 10%), and the static one typically 7% (15, many measured at room temperature, whose mean errors reached 21%)."}, "notes": ["Perturbation theory here doesn't take r²SCAN with spin, so the electronic permittivity is HSE06's, on the same structure.", "The indices and the reflectance, at normal incidence, hold well below the gap and above the vibrations, and the polarisability is by Clausius and Mossotti's relation. A single permittivity is a mean over directions, and the single index and the reflectance follow from the mean electronic permittivity. The principal indices are listed lowest first, and the birefringence is their spread.", "Tensors have x along a and y in the plane of a and b, and a Born tensor is that of the atom at its site's listed position, with a row for each direction of the field. An element's sites are numbered in the structure's order.", "The listed frequencies are harmonic, at Γ and transverse, with each degenerate set given once. Stability away from Γ wasn't calculated.", "The remaining notes are on the crystal's structure and ground state.", "In our tests on five chlorides and bromides, the gap in r²SCAN with a U was up to 1.5 eV too narrow. We have tested no fluoride, whose gap may be several eV too narrow.", "r²SCAN+U can choose the wrong magnetic order, or give one to a crystal that really has none."], "values": {"static_permittivity": 5.44, "electronic_permittivity": 2.43, "ionic_permittivity": 3.01, "refractive_index": 1.56, "principal_refractive_indices": [1.548, 1.548, 1.576], "birefringence": 0.028, "reflectance_below_the_gap": 0.048, "electronic_polarisability_Å3_per_formula_unit": 7.96, "static_permittivity_tensor": [[5.68, 0, 0], [0, 5.68, 0], [0, 0, 4.97]], "electronic_permittivity_tensor": [[2.4, 0, 0], [0, 2.4, 0], [0, 0, 2.49]], "born_charges_e": [{"site": "Ni", "mean": 2.15, "tensor": [[2.07, 0.18, 0], [0.18, 2.07, 0], [0, 0, 2.31]]}, {"site": "Co", "mean": 2.23, "tensor": [[2.19, 0.19, 0], [0.19, 2.19, 0], [0, 0, 2.32]]}, {"site": "F1", "mean": -1.1, "tensor": [[-1.07, -0.44, 0], [-0.44, -1.07, 0], [0, 0, -1.15]]}, {"site": "F2", "mean": -1.11, "tensor": [[-1.08, -0.43, -0.01], [-0.43, -1.08, -0.01], [-0.01, -0.01, -1.16]]}], "infrared_active_frequencies_cm-1": [110, 173, 200, 235, 266, 280, 333, 366, 379, 402, 422, 494], "permittivity_that_each_adds": [0.0, 0.35, 0.85, 0.01, 0.0, 0.08, 0.0, 0.82, 0.01, 0.0, 0.88, 0.0], "other_optical_frequencies_cm-1": [59, 108, 137, 153, 159, 160, 210, 217, 220, 222, 226, 237, 265, 281, 337, 378, 388, 394, 397, 397, 398, 485, 490, 500, 523], "highest_polar_longitudinal_frequency_cm-1": 540}, "structure": {"cell": {"a": 4.683, "c": 9.443}, "sites": [["Ni", "2a", 0, 0, 0], ["Co", "4e", 0, 0, 0.3336], ["F", "4f", 0.3018, 0.3018, 0], ["F", "8j", 0.3048, 0.3048, 0.3359]], "relaxed_in": "r²SCAN+U (U = 2.4 eV on Ni and 2.3 eV on Co)", "starting_structure": "a calculated one from the Alexandria database"}, "ground_state": {"method": "r²SCAN+U", "program": "dft", "energy_above_hull_meV_per_atom": 0, "magnetic_order": "antiferromagnetic"}, "notes_on_the_results": {"notes": ["Of the 3.01 that the ions add to the mean permittivity, 0.88 comes from the vibration at 422 cm⁻¹ (kinetic energy 81% F and 11% Co), 0.85 from that at 200 cm⁻¹ (79% F, 11% Co and 10% Ni) and 0.82 from that at 366 cm⁻¹ (61% F, 24% Co and 15% Ni). The lowest vibration that adds 0.1 or more is at 173 cm⁻¹ (71% F and 24% Co), and adds 0.35. The polar vibrations' mean frequency, weighted by what each adds and taken over inverse squares, is 258 cm⁻¹.", "The lowest optical vibration's kinetic energy is 100% F, and the highest one's 100% F.", "The structure's symmetry forbids piezoelectricity.", "For comparison, the crystal was relaxed again and calculated wholly in PBEsol, with a U of 3.32 eV on Co and 6.2 eV on Ni. Its volume there is 0.2% smaller. Its gap on the k-mesh is then 3.27 eV. That gives a mean electronic permittivity of 2.74 and a static one of 5.92, with the lowest vibration at 64 cm⁻¹. That relaxation, and any run in PBEsol with phonons or Berry phases, count in this record's times, but not in its values."]}, "run_times": {"this_property": ["r²SCAN+U finite-difference Γ-point phonons with their ground state (18 atoms, 75 k-points, spin-polarised): 5.7 min on 16 vCPUs (AMD EPYC).", "r²SCAN+U single point with Berry-phase polarisation, 6 runs (18 atoms, 75 k-points, spin-polarised): 22 to 48 s each on 4 vCPUs (AMD EPYC), summing to 3.5 min.", "r²SCAN+U single point with Berry-phase polarisation, 7 runs (18 atoms, 75 k-points, spin-polarised): 14 to 34 s each on 16 vCPUs (AMD EPYC), summing to 2.9 min.", "HSE06 single point (18 atoms, 18 k-points, spin-polarised): 83 s on 16 vCPUs (AMD EPYC).", "HSE06 DFPT permittivity and Born charges with their ground state (18 atoms, 18 k-points, further k-points of its own for the field's response, spin-polarised): 3.1 min on 16 vCPUs (AMD EPYC).", "PBEsol+U single point, 5 runs (18 atoms, spin-polarised): from 11 s (32 k-points, light settings) to 30 s (192 k-points) on 4 vCPUs (AMD EPYC), summing to 91 s.", "PBEsol+U search for the lowest filling of the orbitals, 2 runs (18 atoms, 18 k-points, spin-polarised, light settings): 7 s to 3.7 min each on 4 vCPUs.", "PBEsol+U relaxation (18 atoms, 75 k-points, spin-polarised, 5 steps): 14 s on 16 vCPUs (AMD EPYC).", "PBEsol+U single point with band energies, 2 runs (18 atoms, 192 k-points, spin-polarised): 13 s (bands at 45 k-points) and 18 s (bands at 87 k-points) on 16 vCPUs (AMD EPYC).", "PBEsol+U DFPT Γ-point phonons, permittivity and Born charges with their ground state (18 atoms, 75 k-points, spin-polarised): 17 min on 16 vCPUs (AMD EPYC).", "Together these used 8.7 vCPU-hours."]}}